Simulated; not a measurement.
{"formula": "C7H6BrN3O", "space_group": "P-1", "property": "spin–orbit splittings at the band edges", "method": {"name": "r²SCAN with spin–orbit coupling", "program": "dft", "known_error": "In our tests on 11 semiconductors with no atom heavier than tellurium, r²SCAN's split-off energies were typically 5% under the measured ones (in Carrier and Wei, arXiv:cond-mat/0403409), while its gaps are usually too narrow, and its spin splittings have had only one test against measurement (Sakano et al., arXiv:1205.3005)."}, "notes": ["The bands, and so the gap, were made self-consistent with spin–orbit coupling, with no atom moved.", "The crystal has an inversion, which with time reversal keeps every level twofold, so no band's spins are split.", "Coordinates of k are in the reciprocal axes of the conventional cell.", "The remaining notes are on the crystal's structure and ground state.", "In a crystal of molecules, the gap in r²SCAN+rVV10 was typically 35 to 45% narrower than by G₀W₀ in our tests."], "values": {"r²SCAN_gap_without_the_coupling_eV": 3.12, "r²SCAN_gap_with_the_coupling_eV": 3.12, "valence_top_at": "zone-boundary point k = (0.5, 0, −0.5)", "conduction_bottom_at": "zone-boundary point k = (0.5, 0, 0)", "valence_spin_splitting_meV": 0, "valence_spin_splitting_coefficient_α_eV_Å": 0, "conduction_spin_splitting_meV": 0, "conduction_spin_splitting_coefficient_α_eV_Å": 0}, "structure": {"cell": {"a": 4.322, "b": 9.426, "c": 10.265, "alpha": 115.71, "beta": 95.29, "gamma": 90.12}, "sites": [["C", "2i", 0.0424, 0.3838, 0.1599], ["C", "2i", 0.0472, 0.4867, 0.7175], ["C", "2i", 0.0819, 0.8061, 0.3976], ["C", "2i", 0.0697, 0.7654, 0.8706], ["C", "2i", 0.2637, 0.7727, 0.772], ["C", "2i", 0.2785, 0.6031, 0.1742], ["C", "2i", 0.3433, 0.6383, 0.6543], ["H", "2i", 0.0098, 0.8689, 0.9636], ["H", "2i", -0.0309, 0.8022, 0.4867], ["H", "2i", 0.0526, 0.1254, 0.6483], ["H", "2i", 0.3157, 0.8602, 0.4378], ["H", "2i", 0.3531, 0.3813, 0.0041], ["H", "2i", 0.4988, 0.646, 0.5801], ["O", "2i", 0.4418, 0.6941, 0.1489], ["N", "2i", 0.1007, 0.6461, 0.2888], ["N", "2i", 0.2398, 0.4423, 0.0954], ["N", "2i", 0.2365, 0.4928, 0.6268], ["Br", "2i", 0.4242, 0.9721, 0.7981]], "relaxed_in": "r²SCAN+rVV10", "starting_structure": "a measured one from the Crystallography Open Database"}, "ground_state": {"method": "r²SCAN+rVV10", "program": "dft", "energy_above_hull_meV_per_atom": 230, "magnetic_order": "none"}, "notes_on_the_results": {"notes": ["Without the coupling, neither edge is a threefold level that lies clear of the other bands, so no split-off energy is given.", "The remaining notes are on the crystal's structure and ground state.", "Its volume ends 6% smaller than in the measured structure from which it began. The calculation leaves out thermal and zero-point expansion."]}, "run_times": {"this_property": ["r²SCAN single point, 2 runs (36 atoms): 6 s (36 k-points) and 12 s (120 k-points) on 16 vCPUs (AMD EPYC).", "r²SCAN single point with band energies, 3 runs (36 atoms, 36 k-points): from 5 s (bands at 15 k-points) to 16 s (bands at 73 k-points) on 16 vCPUs (AMD EPYC), summing to 31 s.", "r²SCAN+SOC single point with band energies (36 atoms, 36 k-points, with a search for the band edges over many further k-points): 20 s on 16 vCPUs (AMD EPYC).", "Together these used 18 vCPU-minutes."]}}